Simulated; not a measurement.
{"fragment": "Ru(C2H5)Cp(CO)2", "formula": "RuC9H10O2", "abbreviations": {"Cp": "cyclopentadienyl, C5H5"}, "face": "Ru(10-11)", "about": "Part of a network of reactions for the thermal atomic layer deposition of Ru on itself. The slab was cut from the crystal at rev-vdW-DF2's lattice (a = 2.711, c = 4.276 Å), and is 6.5 Å thick, with its lowest 50% of atoms held. In rev-vdW-DF2 its surface energy is 10% above that of the lowest face that was tried, (0001). In rev-vdW-DF2's tests of this slab with Cl, CO and an adatom, a finer k-mesh than the energies' moved an energy of adsorption by up to 0.02 eV (1.0%), a wider cell (where the site was the same) by 0.008 eV (0.4%), and more held layers by 0.09 eV (4.8%), where the percentages are of those energies' mean size.", "method": "Plane-wave PAW DFT. rev-vdW-DF2 made the structures and vibrations, from starts that learned potentials proposed, and r²SCAN+rVV10, optB88-vdW and RPBE are single points on those structures. optB88-vdW is close kin to rev-vdW-DF2, so their agreement shows little, and RPBE has no dispersion, so it binds large fragments too weakly. A star marks what is adsorbed. Each fragment is alone in its cell on a clean face, where a film that grows is crowded and rough. Energies are electronic, with no zero-point energy unless they say so. The slab is Ru96, with its lowest 48 atoms held, in a cell of 1.59 nm² by 25 Å, with a dipole correction. Its k-mesh is 2×2 shifted for structures and 2×2 shifted for energies, which are extrapolated from a Gaussian smearing of 0.2 eV. Each energy had a search for lower electronic states. rev-vdW-DF2's also tested for a magnet, and the other methods have spin only where it found one. Free molecules and solids were relaxed in rev-vdW-DF2 too, in cells and meshes of their own, and each method has one cutoff for them and the slab. Atoms count as bonded within 1.22 times the sum of their covalent radii plus 0.1 Å, and hollows of different stacking aren't told apart. Wavenumbers are with the slab held still, so by the reduced mass the stretch of a bond to one of its atoms is too low, by up to about half where that atom is much the lighter.", "search": "The learned potential PET-MAD relaxed 112 starts, which were made by bringing the free molecule down onto the face, and as that could put its centre on the slab, 72 more that were docked. It then tried 96 changes to the lowest. Another learned potential relaxed 144 more starts. DFT relaxed 6 of the proposed structures. Its state came from none of those searches' starts, but from a second search or a saddle's descent.", "known_errors": ["Against 9 binding energies of H, O and small molecules on Ru, Rh and Ir, derived from measurements, the mean absolute error was 0.33 eV (29% of the mean size) in rev-vdW-DF2, 0.49 (43%) in r²SCAN+rVV10, 0.33 (29%) in optB88-vdW and 0.29 (25%) in RPBE. In rev-vdW-DF2, all of them were too strong. RPBE's error is mostly that of NH₃ and two alkanes, which it binds too weakly or not at all. In rev-vdW-DF2, 7 differences between them of over 0.2 eV (0.61 on average) were 25% off, and 100% had the right sign. So rev-vdW-DF2 missed our pass mark (0.2 eV and 25%, with differences under 50% off and 85% right in sign). Trends between faces are barely tested. No measured case had a halogen, a precursor or a large ligand, or was on Mo or a compound.", "In all 26 whole reactions that were checked against tabulated enthalpies (of metal halides, carbonyls and RuO₄), all four methods put the way from the gaseous precursor to the film too far uphill, by a mean 1.6 to 1.9 eV a molecule (47% to 57% of the mean size). Their spread doesn't show this error, and how it's shared among the steps is unknown.", "A random 75 early fragments were searched again, about three times as hard and from another seed. In rev-vdW-DF2 that found a state over 0.1 eV lower (3% of a mean formation energy) in 6 of them, by at most 0.8 eV. The larger ones among them had had about 50 to 65 starts on PET-MAD, where later ones have 112."], "first_starts_that_became_something_else_on_PET-MAD": {"Ru(C2H5)Cp(CO)* + CO*": 3, "Ru(cyclo[CCHCHCHCH])(C2H5)(CO)2* + H*": 1}, "adsorption_energy_eV": {"reaction": "Ru(C2H5)Cp(CO)2(g) → Ru(C2H5)Cp(CO)2*", "rev-vdW-DF2": -3.6, "r²SCAN+rVV10": -4.15, "optB88-vdW": -3.28, "RPBE": -0.73, "range": "3.42 eV, 116% of their mean size (0.87 eV without RPBE)", "signs": "agree"}, "formation_energy_eV": {"reaction": "Ru(solid) + 9 CH4(g) + 2 H2O(g) → Ru(C2H5)Cp(CO)2* + 15 H2(g)", "rev-vdW-DF2": 7.6, "r²SCAN+rVV10": 8.39, "optB88-vdW": 7.66, "RPBE": 11.37, "range": "3.77 eV, 43% of their mean size (0.79 eV without RPBE)", "signs": "agree"}, "desorption": {"about": "Whole, by detailed balance with an ideal gas, assuming that every collision sticks with no barrier, on 15 sites a nm². It may react sooner. The adsorbate's atoms vibrate harmonically on a rigid slab, with imaginary modes and those under 50 cm⁻¹ raised to that, which understates the entropy of what is loosely bound.", "°C": [200, 300, 400], "rev-vdW-DF2_zero_point_change_on_adsorbing_eV": -0.13, "free_energy_of_adsorption_at_10_Pa_eV": {"rev-vdW-DF2": [-2.11, -1.77, -1.45], "r²SCAN+rVV10": [-2.66, -2.32, -2.0], "optB88-vdW": [-1.79, -1.46, -1.13]}, "log10_rate_constant_per_s": {"rev-vdW-DF2": [-18.7, -11.9, -7.2], "r²SCAN+rVV10": [-24.6, -16.8, -11.3], "optB88-vdW": [-15.4, -9.2, -4.9], "range": [9.2, 7.6, 6.4]}, "unbound_at_this_structure_or_too_weakly_bound_for_a_rate_in": ["RPBE"]}, "in_rev-vdW-DF2": {"bonded": "Ru to 4 Ru; C to 1 Ru; C to 2 Ru (×2); H to 1 Ru; O to 2 Ru; C to 3 Ru; O to 1 Ru", "bonds_to_the_slab_Å": {"Ru1–Ru(s)": [2.67, 2.69, 2.78, 2.82], "C15–Ru(s)": [2.18], "C17–Ru(s)": [2.17, 2.38], "H18–Ru(s)": [1.99], "C19–Ru(s)": [1.99, 2.08], "O20–Ru(s)": [2.21, 2.28], "C21–Ru(s)": [2.17, 2.22, 2.39], "O22–Ru(s)": [2.17]}, "own_bonds_Å": {"Ru1–C2": 2.21, "C2–C5": 1.52, "Ru1–C9": 2.45, "Ru1–C11": 2.19, "C9–C11": 1.42, "Ru1–C13": 2.35, "C11–C13": 1.43, "C13–C15": 1.47, "C9–C17": 1.48, "C15–C17": 1.47, "C17–H18": 1.15, "Ru1–C19": 2.11, "C19–O20": 1.31, "Ru1–C21": 1.97, "C21–O22": 1.25}, "bader_charge_e": -1.3, "bader_charges_e": {"Ru1": 0.58, "C2": -0.11, "C5": 0.03, "C9": -0.09, "C11": -0.09, "C13": -0.11, "C15": -0.13, "C17": -0.2, "C19": 0.25, "O20": -1.05, "C21": 0.42, "O22": -1.06}, "work_function_eV": {"clean": 5.2, "with_it": 4.71}, "d_band_centre_of_the_bonded_atoms_when_clean_eV": -1.38, "largest_move_of_a_slab_atom_Å": 0.14, "wavenumbers_cm-1": "65 75 93 117 134 135 154 167 179 220 229 248 258 281 290 299 306 334 355 389 399 413 444 495 559 569 592 724 735 750 790 794 816 840 886 921 925 945 976 1007 1034 1054 1078 1149 1157 1165 1215 1236 1277 1348 1361 1364 1424 1436 1440 1443 2469 2912 2957 2967 2971 2999 3017 3115 3128 3148", "poses_and_their_eV_above_it_on_the_structures_mesh": [["Ru to 4 Ru; C to 1 Ru; C to 2 Ru (×2); H to 1 Ru; O to 2 Ru; C to 3 Ru; O to 1 Ru", 0.0], ["Ru to 4 Ru; C to 1 Ru; C to 2 Ru (×2); H to 1 Ru; O to 2 Ru; C to 3 Ru; O to 1 Ru", 0.13], ["Ru to 3 Ru; C to 2 Ru (×2); O to 2 Ru; O to 1 Ru", 0.23], ["Ru to 3 Ru; C to 1 Ru; C to 2 Ru (×2); O to 1 Ru; O to 2 Ru", 0.28], ["Ru to 2 Ru; C to 3 Ru; O to 1 Ru (×2); C to 2 Ru", 0.42]], "structure_Å": "Ru1 0.00 0.00 1.88; C2 1.36 0.31 3.59; H3 2.35 0.44 3.15; H4 1.37 -0.63 4.16; C5 1.00 1.50 4.47; H6 1.76 1.62 5.26; H7 0.03 1.39 4.97; H8 0.98 2.44 3.90; C9 -1.64 -1.62 2.71; H10 -1.29 -2.64 2.82; C11 -1.28 -0.54 3.56; H12 -0.72 -0.62 4.48; C13 -1.93 0.64 3.05; H14 -1.91 1.62 3.52; C15 -2.98 0.21 2.11; H16 -3.96 0.70 2.12; C17 -2.82 -1.24 1.90; H18 -3.74 -1.91 2.00; C19 1.16 1.63 1.21; O20 2.03 2.54 1.56; C21 1.28 -1.45 1.51; O22 2.07 -2.18 2.14; Ru(s) 1.69 0.18 -0.18; Ru(s) -0.04 -1.90 -0.21; Ru(s) -0.41 1.91 0.03; Ru(s) -2.15 -0.18 0.13; Ru(s) -3.86 -2.30 0.04; Ru(s) 3.40 2.29 -0.24; Ru(s) 1.35 4.03 0.08; Ru(s) 2.59 -2.36 0.04"}, "doubts": ["Some of these results are doubtful; see the notes after them."], "notes_on_the_results": {"doubts": ["In DFT 1 of its 6 starts didn't stay whole, and the lowest of those became Ru(C2H5)Cp(CO)* + CO*, so this minimum may be a high and short-lived one, whose energy is no guide to how strongly the face binds it."]}, "run_times": ["a search for a fragment's poses with the learned potential PET-MAD (118 atoms): 1,679 s on 16 vCPUs (Intel Xeon).", "relaxations with a learned potential, and not DFT (118 atoms): 47 s on one shared H100.", "rev-vdW-DF2 relaxation of a slab, 7 runs (96 to 118 atoms): 107 to 1,338 s each on 16 vCPUs (AMD EPYC, Intel Xeon).", "rev-vdW-DF2 single point on a slab, with a search for lower electronic states, 3 runs (96 to 118 atoms): 45 to 589 s each on 16 vCPUs (AMD EPYC, Intel Xeon).", "r²SCAN+rVV10 single point on a slab, with a search for lower electronic states, 2 runs (96 to 118 atoms): 372 to 422 s each on 16 vCPUs (AMD EPYC, Intel Xeon).", "optB88-vdW single point on a slab, with a search for lower electronic states, 2 runs (96 to 118 atoms): 58 to 234 s each on 16 vCPUs (AMD EPYC, Intel Xeon).", "RPBE single point on a slab, with a search for lower electronic states, 2 runs (96 to 118 atoms): 39 to 65 s each on 16 vCPUs (AMD EPYC).", "rev-vdW-DF2 force constants of an adsorbate by finite differences in the DFT code, 4 runs (118 atoms): 2,270 to 5,313 s each on 16 vCPUs (Intel Xeon)."]}